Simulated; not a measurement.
{"formula": "TlCaBiO4", "space_group": "Imma", "property": "orbital make-up of the electronic states", "method": {"name": "r²SCAN, with Löwdin's projections of the states", "program": "our DFT code", "known_error": "In our tests on 61 crystals, our DFT code and VASP agreed within 0.05 eV on a centre and 1 point on a share nine times in ten, but another choice of orbitals often changes a share by 10 to 60% of itself, and typically moves a centre by 0.1 eV, or by 0.3 for an early metal's d and 0.7 for a metal's p."}, "notes": ["Our DFT code projects the states on free atoms' orbitals, made orthogonal by Löwdin's method, and our own script averages over energy, so counts and shares are approximate.", "A shell's centre is the mean energy of the middle 80% of its filled states, over all its element's atoms, and its marks are the means around their 10% and 90% points. Its count includes its share of the bonds, so a formally empty shell has one too.", "What a shell has below the lowest energy that is counted, as in the 2s bands of N, O and F, is left out, so its count can be short.", "Energies are from the valence-band top, and states are counted down to −12 eV, or −17 for Tl 6s and Bi 6s. A shell may have gaps between its marks, so its centre is a mean and needn't be a level. Weight in a distant band can pull a mark far out, and the centre too.", "The shares of the highest filled and the lowest empty state are means over any states that are degenerate with them. Those within 0.3 eV can differ, since a flatter band nearby can outweigh that state.", "The rest of the states lies in shells that aren't named, such as most elements' outer s, or in no orbital, as between the atoms. Most metals' empty p shells aren't projected on, so their neighbours' counts and shares take in part of that weight.", "The empty d shell of Ca is projected on for the shares, and not for the counts.", "The d shell of Ca is wide enough to take in part of the neighbours' states, so its weight in the filled states can be too high.", "These states are calculated without spin–orbit coupling, which would split Bi 6p and Tl 6p.", "The remaining notes are on the crystal's structure and ground state.", "The gap in r²SCAN is typically 20 to 30% too narrow, by our tests."], "values": {"filled_shells": {"Tl 6s": {"electrons_per_atom": 0.8, "centre_eV": -6.03, "lower_mark_eV": -6.2, "upper_mark_eV": -5.5}, "Tl 6p": {"electrons_per_atom": 0.7, "centre_eV": -3.69, "lower_mark_eV": -5.9, "upper_mark_eV": -2.5}, "Bi 6s": {"electrons_per_atom": 1.8, "centre_eV": -8.34, "lower_mark_eV": -10.3, "upper_mark_eV": -0.3}, "Bi 6p": {"electrons_per_atom": 1.3, "centre_eV": -4.07, "lower_mark_eV": -5.0, "upper_mark_eV": -2.9}, "O 2p": {"electrons_per_atom": 5.1, "centre_eV": -2.79, "lower_mark_eV": -5.4, "upper_mark_eV": -1.2}}, "shares_within_0.3_eV_of_the_valence_band_top_percent": {"O 2p": 75, "Bi 6s": 20, "Ca 3d": 2, "the rest": 2}, "shares_within_0.3_eV_of_the_conduction_band_bottom_percent": {"O 2p": 36, "Tl 6s": 32, "Bi 6s": 6, "Ca 3d": 4, "Bi 6p": 1, "Tl 6p": 1, "the rest": 21}, "shares_of_the_highest_filled_state_percent": {"O 2p": 77, "Bi 6s": 20, "Ca 3d": 2, "the rest": 1}, "shares_of_the_lowest_empty_state_percent": {"O 2p": 34, "Tl 6s": 31, "Bi 6s": 8, "Ca 3d": 5, "the rest": 23}}, "structure": {"cell": {"a": 6.852, "b": 6.924, "c": 9.787}, "sites": [["Tl", "4c", 0.25, 0.25, 0.25], ["Ca", "4e", 0, 0.25, 0.6221], ["Bi", "4a", 0, 0, 0], ["O", "8h", 0, 0.0236, 0.2427], ["O", "8i", 0.2367, 0.25, 0.0155]], "relaxed_in": "r²SCAN", "starting_structure": "a calculated one from the Alexandria database"}, "ground_state": {"method": "r²SCAN", "program": "our DFT code", "energy_above_hull_meV_per_atom": 103, "magnetic_order": "none"}, "run_times": {"this_property": ["Our DFT code, r²SCAN single point with density of states, 2 runs (14 atoms, 5×5×5 k-mesh, 12×12×12 k-mesh for the density of states): 43 to 49 s each on 16 vCPUs (Intel Xeon).", "Of these, the runs added for the analysis of the shells (methods run: r²SCAN) used 11 vCPU-minutes.", "Of these, the runs added for the analysis of the band edges (methods run: r²SCAN) used 13 vCPU-minutes.", "A calculation may also rest on runs that weren't added for it."]}}